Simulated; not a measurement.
{"material": "amorphous SiO₂/largely crystalline HfO₂ with an oxide layer of 75% Y and 25% Sr", "family": "dipole layers between amorphous silica and largely crystalline hafnia", "design": {"dopant": "Sr", "codopant": "Y", "share": 75}, "added_cations_1e14_per_cm2": {"Sr": 1.81, "Y": 5.44}, "method": "Learned potentials made this structure. NEP89 quenched the two films, and PET-MAD relaxed them, and then, with every mass set to 25 u, melted the middle of the stack at 5000 K, held it at 3200 K for 4.5 ps, cooled it to 1400 K in 9 ps and then to 100 K, and relaxed it. r²SCAN at 500 eV (PAW, Γ point, dipole correction) then relaxed it for up to 12 steps, towards 0.12 eV/Å. Atoms tagged 0 stayed where the potentials put them, and those tagged 2 moved as one body. The undoped stacks' and crystalline oxides' values were calculated beforehand in the DFT code, with the same PAW files. A threshold shift is the vacuum step of a blank, which is the same stack with a layer of HfO₂, less this stack's.", "check_against_measurements": "This method missed its check: for six elements, differences between mean shifts were 0.32 V off, where 0.25 was allowed and predicting no change gives 0.44. That supports a large change's direction, and not its size. The other quantities are unchecked. Measured with Sr alone, in other stacks: the most negative of five caps of unknown dose (Kirsch et al., Applied Physics Letters, 2008), whose shifts were 0.25 to 0.6 V in size (Sivasubramani et al., VLSI Symposium 2007). Measured with Y alone, in other stacks: −0.14 V for 0.1 nm of its oxide, and −0.22 V for 0.7 nm (Zheng et al., IEEE Transactions on Electron Devices, 2022).", "limits": "There is no silicon channel, gate metal or fixed charge, and the layer was put at the interface by hand. The potentials have no explicit long-range electrostatics. PET-MAD's energies favour large dipoles more than r²SCAN's do, so it probably exaggerates differences between layers. The slab's free faces can set its gap. The melt's height is fixed by an assumed volume for each oxide, which the added thickness mostly repeats.", "note": "This is one small glass. Its step scatters from glass to glass by 0.6 to 1.2 V, depending on the layer, so only the mean of many is a prediction. A state's shares are as the DFT code divides it among the atoms, and another division would give other shares.", "zero_of_the_shifts": "The blank only adds HfO₂ to HfO₂, which should shift nothing, yet its vacuum step lies 0.26 ± 0.05 V from that of the stack with no layer, for an unknown cause. So the zero of these shifts is unsure by about that much, and those from the blank were mostly more negative than the measured ones.", "threshold_shift_of_all_cells_V": {"mean": -0.587, "standard_error": 0.08, "cells": 128, "mean_from_the_stack_with_no_layer": -0.322}, "r2SCAN": {"vacuum_step_hafnia_less_silica_eV": -0.239, "slab_gap_eV": 3.747, "highest_filled_state_shares": {"Si": 0.0, "O": 0.93, "Hf": 0.02, "Sr": 0.01, "Y": 0.04}, "lowest_empty_state_shares": {"Si": 0.01, "O": 0.49, "Hf": 0.5, "Sr": 0.0, "Y": 0.0}, "threshold_shift_V": -1.301, "largest_force_left_eV_per_angstrom": 0.118, "dopants": {"Sr": {"effective_coordination_number": 4.91, "oxygen_bond_angstrom": 2.488, "share_of_its_oxygens_on_Si": 0.4, "share_of_its_oxygens_on_Hf": 0.7}, "Y": {"effective_coordination_number": 4.84, "oxygen_bond_angstrom": 2.229, "share_of_its_oxygens_on_Si": 0.43, "share_of_its_oxygens_on_Hf": 0.48}}, "Si_O_Si_bridges": 44, "oxygens_on_one_Si": 8, "O_O_bonds": 0}, "structure_from_the_learned_potentials": {"cell_angstrom": [10.5, 10.5, 30.0], "elements": "Si O Si O O O O Si Si Si O Si Si O O O O O Si O O O Si Si O O Si O O Si Si O Si O O O O O Si O O Si O O O O O Si Si O O O O Si Si O O O O O O Si Si O O O O Si O Si O O O Hf Hf O Hf Hf O Hf Hf O O O O O O O O O Hf Hf Hf O O O O O O O Hf Hf Hf Hf O O O O Hf O O O Hf O O Hf O O O O O Hf O O O O O Hf O O O O Hf O Hf Hf Hf Hf O O O O O Hf O O Sr O Sr O O Y O O Y Y Y O Y Y O O O", "tags": "1111100100001101100111010101011000010011100001010010110000011100101110112221112112112111112221111212111212121111121222121121221211121111121112211111111111111111111", "positions_angstrom": [[6.787, 6.086, 10.13], [1.629, 7.485, 13.715], [1.854, 4.378, 10.789], [1.189, 9.594, 12.284], [6.839, 0.514, 9.582], [4.228, 0.771, 6.295], [3.615, 0.023, 8.649], [0.188, 6.629, 10.462], [8.544, 1.323, 6.41], [1.654, 8.799, 6.915], [7.317, 7.693, 6.392], [6.32, 3.353, 6.447], [7.69, 5.035, 14.026], [6.947, 2.911, 10.453], [10.498, 6.438, 8.836], [6.869, 7.44, 11.159], [0.496, 5.182, 11.236], [3.289, 8.769, 6.746], [4.272, 9.977, 7.264], [3.26, 0.868, 12.198], [0.541, 1.476, 12.472], [8.823, 4.431, 15.005], [1.027, 1.058, 6.126], [6.087, 2.032, 9.467], [3.034, 5.487, 8.312], [4.871, 2.853, 12.876], [7.544, 6.204, 7.034], [9.426, 7.413, 11.066], [8.376, 9.32, 8.275], [8.287, 7.539, 12.214], [7.922, 3.723, 11.398], [3.107, 3.1, 7.421], [0.102, 6.146, 7.256], [7.594, 2.522, 5.862], [7.888, 10.376, 5.995], [7.981, 5.173, 10.708], [9.104, 5.886, 6.727], [1.35, 9.315, 8.456], [1.71, 0.553, 11.845], [9.393, 0.368, 10.52], [3.014, 5.491, 10.82], [2.081, 4.222, 7.956], [1.308, 1.248, 7.731], [0.946, 4.78, 6.949], [2.177, 1.953, 5.348], [2.48, 3.194, 11.702], [8.712, 1.345, 8.055], [3.949, 2.364, 11.744], [7.343, 9.203, 6.995], [6.665, 4.953, 6.454], [8.656, 1.067, 13.063], [1.139, 9.95, 5.868], [9.027, 0.288, 15.87], [3.917, 6.074, 9.6], [8.544, 0.18, 9.179], [5.803, 9.532, 7.387], [6.145, 2.661, 7.925], [0.892, 7.412, 6.606], [7.179, 6.339, 8.613], [7.464, 3.841, 12.918], [1.472, 3.716, 9.359], [9.522, 1.433, 11.811], [2.012, 0.276, 8.843], [4.918, 3.121, 5.61], [5.358, 5.346, 10.018], [10.025, 1.533, 5.766], [1.635, 0.794, 10.266], [2.006, 8.114, 12.297], [4.612, 2.012, 10.234], [3.613, 2.255, 6.121], [4.284, 7.622, 9.567], [9.341, 2.945, 11.284], [2.056, 9.592, 22.803], [9.062, 7.92, 23.934], [0.323, 5.484, 22.325], [1.464, 7.533, 10.875], [9.042, 2.524, 21.647], [8.876, 8.528, 17.006], [9.071, 4.494, 22.831], [3.752, 5.359, 18.162], [5.439, 7.756, 19.98], [7.312, 6.675, 24.061], [5.421, 1.904, 19.81], [7.33, 1.304, 21.647], [5.56, 1.528, 23.508], [3.888, 1.101, 21.59], [9.01, 9.358, 18.888], [6.282, 5.407, 14.686], [2.038, 1.246, 19.842], [5.487, 0.845, 15.237], [3.803, 0.193, 23.34], [7.304, 0.192, 23.352], [5.559, 7.929, 23.927], [0.119, 2.952, 16.602], [5.355, 6.861, 18.269], [0.346, 6.245, 20.438], [7.013, 9.123, 16.281], [3.814, 9.115, 24.644], [7.334, 6.988, 20.31], [9.062, 1.524, 23.524], [0.128, 0.264, 19.639], [2.049, 2.212, 17.266], [3.977, 0.388, 19.665], [3.822, 5.487, 22.324], [0.655, 5.599, 16.022], [2.061, 1.528, 23.506], [5.586, 9.62, 18.996], [2.051, 7.021, 22.127], [6.744, 3.056, 18.75], [3.793, 3.593, 21.308], [2.543, 3.788, 18.321], [3.548, 8.926, 20.271], [2.066, 2.587, 21.683], [5.573, 4.501, 22.821], [0.328, 3.547, 21.281], [0.301, 0.19, 23.351], [5.553, 7.02, 22.121], [3.812, 6.673, 24.064], [4.409, 8.88, 15.959], [0.308, 9.11, 24.652], [8.432, 3.768, 17.841], [5.554, 10.388, 17.013], [7.302, 9.113, 24.652], [0.066, 8.487, 16.036], [2.072, 4.498, 22.822], [0.313, 6.669, 24.07], [7.264, 3.762, 20.884], [7.327, 5.485, 22.323], [3.841, 6.19, 20.312], [9.175, 1.735, 19.5], [5.41, 4.115, 17.866], [5.561, 9.593, 22.792], [9.216, 1.748, 17.318], [0.556, 8.869, 20.278], [9.386, 5.276, 16.808], [9.291, 7.59, 20.048], [5.569, 2.577, 21.765], [2.058, 7.924, 23.932], [3.55, 8.559, 12.249], [0.492, 0.722, 17.75], [0.139, 1.045, 21.548], [9.065, 7.017, 22.126], [9.056, 9.588, 22.806], [2.061, 7.517, 20.109], [7.009, 1.478, 17.518], [3.772, 0.85, 17.693], [0.818, 3.782, 14.416], [9.525, 6.868, 18.227], [4.958, 3.389, 15.206], [8.078, 6.757, 16.274], [2.318, 6.952, 18.231], [3.927, 10.124, 14.172], [3.812, 5.877, 16.23], [1.957, 0.078, 14.814], [5.81, 7.055, 16.125], [7.269, 10.423, 14.193], [5.169, 9.133, 10.921], [8.472, 8.825, 13.127], [0.075, 9.927, 14.423], [1.974, 7.251, 15.984], [2.688, 2.831, 15.579], [5.76, 9.874, 12.79], [8.313, 6.268, 13.178]]}, "structure_after_r2SCAN": {"cell_angstrom": [10.5, 10.5, 30.0], "elements": "Si O Si O O O O Si Si Si O Si Si O O O O O Si O O O Si Si O O Si O O Si Si O Si O O O O O Si O O Si O O O O O Si Si O O O O Si Si O O O O O O Si Si O O O O Si O Si O O O Hf Hf O Hf Hf O Hf Hf O O O O O O O O O Hf Hf Hf O O O O O O O Hf Hf Hf Hf O O O O Hf O O O Hf O O Hf O O O O O Hf O O O O O Hf O O O O Hf O Hf Hf Hf Hf O O O O O Hf O O Sr O Sr O O Y O O Y Y Y O Y Y O O O", "tags": "1111100100001101100111010101011000010011100001010010110000011100101110112221112112112111112221111212111212121111121222121121221211121111121112211111111111111111111", "positions_angstrom": [[6.836, 6.014, 10.125], [1.539, 7.413, 13.638], [1.88, 4.284, 10.798], [1.196, 9.469, 12.159], [6.841, 0.48, 9.565], [4.228, 0.771, 6.295], [3.615, 0.023, 8.649], [0.218, 6.549, 10.453], [8.544, 1.323, 6.41], [1.654, 8.799, 6.915], [7.317, 7.693, 6.392], [6.32, 3.353, 6.447], [7.67, 4.856, 13.952], [7.048, 2.861, 10.34], [10.498, 6.438, 8.836], [6.923, 7.343, 11.172], [0.531, 5.107, 11.22], [3.289, 8.769, 6.746], [4.272, 9.977, 7.264], [3.253, 0.743, 12.173], [0.474, 1.307, 12.508], [8.78, 4.137, 14.881], [1.027, 1.058, 6.126], [6.095, 1.995, 9.449], [3.034, 5.487, 8.312], [4.89, 2.704, 12.858], [7.544, 6.204, 7.034], [9.493, 7.334, 11.112], [8.376, 9.32, 8.275], [8.324, 7.43, 12.228], [8.012, 3.663, 11.293], [3.107, 3.1, 7.421], [0.102, 6.146, 7.256], [7.594, 2.522, 5.862], [7.888, 10.376, 5.995], [8.089, 5.118, 10.608], [9.104, 5.886, 6.727], [1.35, 9.315, 8.456], [1.686, 0.463, 11.838], [9.415, 0.301, 10.5], [3.089, 5.343, 10.831], [2.081, 4.222, 7.956], [1.308, 1.248, 7.731], [0.946, 4.78, 6.949], [2.177, 1.953, 5.348], [2.459, 3.074, 11.715], [8.712, 1.345, 8.055], [3.94, 2.247, 11.742], [7.343, 9.203, 6.995], [6.665, 4.953, 6.454], [8.434, 1.082, 12.904], [1.139, 9.95, 5.868], [9.069, -0.018, 15.685], [3.956, 5.992, 9.614], [8.544, 0.18, 9.179], [5.803, 9.532, 7.387], [6.145, 2.661, 7.925], [0.892, 7.412, 6.606], [7.179, 6.339, 8.613], [7.444, 3.772, 12.758], [1.499, 3.668, 9.349], [9.48, 1.364, 11.79], [2.012, 0.276, 8.843], [4.918, 3.121, 5.61], [5.411, 5.265, 10.005], [10.025, 1.533, 5.766], [1.624, 0.796, 10.266], [2.016, 8.009, 12.23], [4.633, 1.974, 10.229], [3.613, 2.255, 6.121], [4.324, 7.537, 9.592], [9.435, 2.884, 11.228], [2.012, 9.057, 22.686], [9.018, 7.385, 23.817], [0.279, 4.949, 22.208], [1.54, 7.409, 10.797], [9.005, 1.997, 21.541], [8.859, 8.072, 16.928], [9.027, 3.959, 22.714], [3.743, 4.914, 18.074], [5.393, 7.314, 19.88], [7.269, 6.14, 23.944], [5.382, 1.428, 19.677], [7.282, 0.787, 21.534], [5.516, 0.993, 23.391], [3.866, 0.593, 21.483], [8.994, 8.908, 18.79], [6.236, 5.152, 14.585], [1.993, 0.771, 19.768], [5.474, 0.561, 15.225], [3.759, -0.342, 23.224], [7.26, -0.343, 23.235], [5.515, 7.394, 23.81], [0.101, 2.598, 16.506], [5.309, 6.442, 18.166], [0.308, 5.749, 20.329], [7.028, 8.775, 16.212], [3.77, 8.58, 24.527], [7.298, 6.629, 20.164], [9.019, 0.989, 23.407], [0.092, -0.204, 19.519], [2.043, 1.771, 17.101], [3.913, -0.083, 19.554], [3.779, 4.952, 22.207], [0.632, 5.217, 15.856], [2.018, 0.993, 23.389], [5.542, 9.183, 18.901], [2.007, 6.486, 22.01], [6.738, 2.605, 18.68], [3.746, 3.077, 21.192], [2.569, 3.314, 18.181], [3.495, 8.45, 20.16], [2.023, 2.066, 21.581], [5.529, 3.966, 22.704], [0.286, 3.027, 21.17], [0.258, -0.345, 23.234], [5.509, 6.485, 22.004], [3.768, 6.138, 23.947], [4.404, 8.54, 15.862], [0.264, 8.575, 24.535], [8.405, 3.335, 17.72], [5.564, 10.014, 16.958], [7.258, 8.578, 24.535], [0.09, 8.1, 16.033], [2.028, 3.963, 22.705], [0.269, 6.134, 23.954], [7.224, 3.273, 20.756], [7.284, 4.95, 22.206], [3.8, 5.696, 20.19], [9.142, 1.274, 19.403], [5.416, 3.687, 17.806], [5.517, 9.058, 22.675], [9.216, 1.35, 17.212], [0.539, 8.393, 20.156], [9.391, 4.839, 16.707], [9.275, 7.125, 19.95], [5.518, 2.049, 21.652], [2.014, 7.389, 23.815], [3.562, 8.417, 12.236], [0.469, 0.322, 17.647], [0.082, 0.52, 21.439], [9.021, 6.482, 22.009], [9.012, 9.053, 22.689], [2.023, 7.023, 20.014], [7.04, 1.041, 17.431], [3.712, 0.401, 17.59], [0.795, 3.358, 14.307], [9.501, 6.402, 18.132], [4.945, 3.13, 15.185], [8.046, 6.344, 16.202], [2.276, 6.479, 18.125], [3.926, 9.872, 14.158], [3.802, 5.456, 16.136], [1.939, -0.156, 14.729], [5.773, 6.73, 16.041], [7.307, 10.289, 14.174], [5.2, 9.049, 10.922], [8.564, 8.718, 13.132], [0.139, 9.47, 14.379], [1.977, 6.825, 15.924], [2.686, 2.455, 15.444], [5.787, 9.657, 12.794], [8.294, 6.16, 13.196]]}, "run_times": ["melt and quench of 2 cells with the learned potential PET-MAD, 64 runs (163 atoms): 2,223 to 6,086 s each on 4 vCPUs (AMD EPYC, Intel Xeon).", "r²SCAN relaxation, 128 runs (163 atoms): 107 to 1,267 s each on 16 vCPUs (AMD EPYC, Intel Xeon).", "HSE06 single point, 4 runs (163 atoms): 440 to 743 s each on 16 vCPUs (AMD EPYC)."]}